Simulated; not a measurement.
{"formula": "Mg9Si5", "space_group": "R-3c", "property": "band gap", "method": {"name": "HSE06, without phonons or spin–orbit coupling, but for the values that name the coupling", "program": "dft", "known_error": "In our tests on 27 semiconductors to which it gave under 1 eV, HSE06 missed the measured gap by 0.2 eV on average."}, "notes": ["HSE06's band edges were sought on its k-mesh, at points where the ground state's bands lie at or near their edges, and where its own levels pointed to a narrower gap. So a place that symmetry doesn't fix is usually taken from those bands, and is only rough.", "Coordinates of k are in the reciprocal axes of the conventional cell."], "values": {"band_gap_eV": 0.46, "gap_type": "indirect", "valence_top_at": "near k = (0, 0, 1)", "conduction_bottom_at": "near k = (0, 0.42, 1.1)", "least_direct_gap_eV": 0.62, "least_direct_gap_at": "near k = (0, 0.46, 1.18)", "band_gap_with_spin_orbit_eV": 0.46}, "structure": {"cell": {"a": 7.145, "c": 36.823}, "sites": [["Mg", "18e", 0.3991, 0, 0.25], ["Mg", "36f", 0.0115, 0.2611, 0.6944], ["Si", "6a", 0, 0, 0.25], ["Si", "12c", 0, 0, 0.0333], ["Si", "12c", 0, 0, 0.1368]], "relaxed_in": "r²SCAN", "starting_structure": "a calculated one from the Open Quantum Materials Database"}, "ground_state": {"method": "r²SCAN", "program": "dft", "energy_above_hull_meV_per_atom": 68, "band_gap_eV": 0.35, "magnetic_order": "none"}, "notes_on_the_results": {"notes": ["Spin–orbit coupling doesn't change the gap in r²SCAN on this structure, and so is taken not to change HSE06's."]}, "run_times": {"this_property": ["HSE06 single point with band energies (28 atoms, 32 k-points, bands at 3 k-points): 56 s on 16 vCPUs (AMD EPYC).", "r²SCAN+SOC single point with band energies (28 atoms, 32 k-points, with a search for the band edges over many further k-points): 23 s on 16 vCPUs (AMD EPYC).", "Together these used 21 vCPU-minutes.", "Of these, the runs added for a study of the band edges with spin–orbit coupling (methods run: r²SCAN+SOC) used 6.1 vCPU-minutes.", "A calculation may also rest on runs that weren't added for it."]}}